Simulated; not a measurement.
{"formula": "Au2SbF8", "space_group": "C2/m", "property": "orbital make-up of the electronic states", "method": {"name": "r²SCAN+rVV10, with Löwdin's projections of the states", "program": "our DFT code", "known_error": "In our tests on 61 crystals, our DFT code and VASP agreed within 0.05 eV on a centre and 1 point on a share nine times in ten, but another choice of orbitals often changes a share by 10 to 60% of itself, and typically moves a centre by 0.1 eV, or by 0.3 for an early metal's d and 0.7 for a metal's p."}, "notes": ["Our DFT code projects the states on free atoms' orbitals, made orthogonal by Löwdin's method, and our own script averages over energy, so counts and shares are approximate.", "A shell's centre is the mean energy of the middle 80% of its filled states, over all its element's atoms, and its marks are the means around their 10% and 90% points. Its count includes its share of the bonds, so a formally empty shell has one too.", "What a shell has below the lowest energy that is counted, as in the 2s bands of N, O and F, is left out, so its count can be short.", "Energies are from the Fermi level, and states are counted down to −12 eV, or −17 for Sb 5s. A shell may have gaps between its marks, so its centre is a mean and needn't be a level. Weight in a distant band can pull a mark far out, and the centre too.", "Densities of states are of both spins, and are converged to about 5%, except beside narrow peaks and in dips. Those at the Fermi level are averaged over about 0.1 eV, so beside a steep edge they take in its tail.", "The rest of the states lies in shells that aren't named, such as most elements' outer s, or in no orbital, as between the atoms. Most metals' empty p shells aren't projected on, so their neighbours' counts and shares take in part of that weight.", "These states are calculated without spin–orbit coupling, which would split Au 5d and Sb 5p."], "caution": "The crystal's structure or ground state is in some doubt; see the notes after the results.", "values": {"filled_shells": {"Au 5d": {"electrons_per_atom": 9.3, "centre_eV": -2.91, "lower_mark_eV": -5.6, "upper_mark_eV": -1.2}, "Sb 5s": {"electrons_per_atom": 0.6, "centre_eV": -10.05, "lower_mark_eV": -10.2, "upper_mark_eV": -7.6}, "Sb 5p": {"electrons_per_atom": 0.8, "centre_eV": -6.65, "lower_mark_eV": -8.4, "upper_mark_eV": -4.4}, "F 2p": {"electrons_per_atom": 5.6, "centre_eV": -4.41, "lower_mark_eV": -7.0, "upper_mark_eV": -2.1}}, "states_at_the_fermi_level_per_eV_per_atom": 0.061, "mean_states_per_eV_per_atom_in_ranges_from_the_fermi_level": {"−1.5 to 0 eV": 0.44, "−0.3 to 0 eV": 0.063, "0 to 0.3 eV": 0.067, "0 to 1.5 eV": 0.061}, "shares_at_the_fermi_level_percent": {"Au 5d": 60, "F 2p": 23, "the rest": 17}, "states_at_the_fermi_level_per_eV_per_atom_of_its_element": {"Au 5d": 0.2, "Sb 5s": 0.001, "Sb 5p": 0.001, "F 2p": 0.019}}, "structure": {"cell": {"a": 9.064, "b": 5.347, "c": 6.452, "beta": 86.59}, "sites": [["Au", "4i", 0.2606, 0, 0.4704], ["Sb", "2a", 0, 0, 0], ["F", "4i", 0.0928, 0, 0.2677], ["F", "4i", 0.4046, 0, 0.675], ["F", "8j", 0.129, 0.2449, 0.8903]], "relaxed_in": "r²SCAN+rVV10", "starting_structure": "a calculated one from the Alexandria database"}, "ground_state": {"method": "r²SCAN+rVV10", "program": "our DFT code", "energy_above_hull_meV_per_atom": 72, "magnetic_order": "none"}, "notes_on_the_results": {"notes": ["Within 1.5 eV of the Fermi level the density of states, per eV and atom and averaged over about 0.1 eV, is highest (1.77) at −1.20 eV. It stays above half of that from −1.38 to −1.07 eV. Within 1.5 eV of the Fermi level it is lowest (0.000) at +1.40 eV.", "The remaining notes are on the crystal's structure and ground state.", "The crystal's relaxation moved far from the starting structure.", "The ground state's Fermi level lies about 0.9 eV below a gap of about 1.0 eV, with 1 hole between them for every 11 atoms.", "In our runs, under 1% of the halogen-rich crystals that began from a measured structure were metals without moments. So the real crystal may distort, split its valences or take moments, and have a gap, though HSE06 seldom opened one in such a metal's own structure."]}, "run_times": {"this_property": ["Our DFT code, r²SCAN+rVV10 single point with density of states (11 atoms, 384 k-points, 1,960-point k-mesh for the density of states): 26 s on 16 vCPUs (AMD EPYC)."]}}